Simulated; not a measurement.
{"formula": "Au2Bi3", "space_group": "P2_1/m", "property": "orbital make-up of the electronic states", "method": {"name": "r²SCAN+rVV10, with Löwdin's projections of the states", "program": "our DFT code", "known_error": "In our tests on 61 crystals, our DFT code and VASP agreed within 0.05 eV on a centre and 1 point on a share nine times in ten, but another choice of orbitals often changes a share by 10 to 60% of itself, and typically moves a centre by 0.1 eV, or by 0.3 for an early metal's d and 0.7 for a metal's p."}, "notes": ["Our DFT code projects the states on free atoms' orbitals, made orthogonal by Löwdin's method, and our own script averages over energy, so counts and shares are approximate.", "A shell's centre is the mean energy of the middle 80% of its filled states, over all its element's atoms, and its marks are the means around their 10% and 90% points. Its count includes its share of the bonds, so a formally empty shell has one too.", "Energies are from the Fermi level, and states are counted down to −12 eV, or −17 for Bi 6s and Bi 6p. A shell may have gaps between its marks, so its centre is a mean and needn't be a level. Weight in a distant band can pull a mark far out, and the centre too.", "Densities of states are of both spins, and are converged to about 5%, except beside narrow peaks and in dips. Those at the Fermi level are averaged over about 0.1 eV, so beside a steep edge they take in its tail.", "The rest of the states lies in shells that aren't named, such as most elements' outer s, or in no orbital, as between the atoms. Most metals' empty p shells aren't projected on, so their neighbours' counts and shares take in part of that weight.", "These states are calculated without spin–orbit coupling, which would split Au 5d and Bi 6p."], "caution": "The crystal's structure or ground state is in some doubt; see the notes after the results.", "values": {"filled_shells": {"Au 5d": {"electrons_per_atom": 9.6, "centre_eV": -5.01, "lower_mark_eV": -5.9, "upper_mark_eV": -3.7}, "Bi 6s": {"electrons_per_atom": 1.9, "centre_eV": -11.04, "lower_mark_eV": -12.4, "upper_mark_eV": -5.2}, "Bi 6p": {"electrons_per_atom": 3.2, "centre_eV": -3.03, "lower_mark_eV": -6.3, "upper_mark_eV": -0.5}}, "states_at_the_fermi_level_per_eV_per_atom": 0.43, "mean_states_per_eV_per_atom_in_ranges_from_the_fermi_level": {"−1.5 to 0 eV": 0.46, "−0.3 to 0 eV": 0.43, "0 to 0.3 eV": 0.43, "0 to 1.5 eV": 0.44}, "shares_at_the_fermi_level_percent": {"Bi 6p": 77, "Au 5d": 10, "Bi 6s": 4, "the rest": 9}, "states_at_the_fermi_level_per_eV_per_atom_of_its_element": {"Au 5d": 0.11, "Bi 6s": 0.028, "Bi 6p": 0.55}}, "structure": {"cell": {"a": 7.431, "b": 4.411, "c": 8.714, "beta": 103.32}, "sites": [["Au", "2e", 0.1602, 0.25, 0.1663], ["Au", "2e", 0.2757, 0.25, 0.5148], ["Bi", "2e", 0.5532, 0.25, 0.3097], ["Bi", "2e", 0.7731, 0.25, 0.0226], ["Bi", "2e", 0.9523, 0.25, 0.6529]], "relaxed_in": "r²SCAN+rVV10", "starting_structure": "a calculated one from the Alexandria database"}, "ground_state": {"method": "r²SCAN+rVV10", "program": "our DFT code", "energy_above_hull_meV_per_atom": 41, "magnetic_order": "none"}, "notes_on_the_results": {"notes": ["Within 1.5 eV of the Fermi level the density of states, per eV and atom and averaged over about 0.1 eV, is highest (0.53) at −0.60 eV. Within 1.5 eV of the Fermi level it is lowest (0.38) at −1.15 eV.", "The remaining notes are on the crystal's structure and ground state.", "Learned potentials relaxed some other structures of this formula and put them higher, and DFT didn't calculate them, so one may still be lower."]}, "run_times": {"this_property": ["Our DFT code, r²SCAN+rVV10 single point with density of states (10 atoms, 200 k-points, 1,080-point k-mesh for the density of states): 43 s on 16 vCPUs (Intel Xeon)."]}}